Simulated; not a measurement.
{"formula": "CdInSbTe", "space_group": "R3m", "property": "relaxed structure and formation energy", "method": {"name": "r²SCAN+rVV10", "program": "dft", "known_error": "On compounds with a large volume per atom in our tests, it missed measured formation enthalpies by 0.06 eV per atom and volumes by 1.7% on average. Its competing phases and elements may have used any of our builds. Put on one zero, their energies agreed within 0.13 meV per atom in nine of ten, but about one magnetic run in fifty ended in another state."}, "notes": ["A learned potential took the relaxation's first steps, and DFT finished it. No distortion of lower symmetry was looked for, except any that an order of spins or orbitals brings, so the crystal may be unstable against one.", "The values with spin–orbit coupling rest on a further run, with no atom moved. All the others leave it out.", "The hull is built from a list of measured and predicted phases of these elements, in the same method. Most of those were relaxed by a learned potential and then loosely by DFT, which in a few left the potential's cell as it was.", "The formation energy is relative to hcp Cd, fcc In, rhombohedral Sb and trigonal Te.", "Our list of phases has no other structure of this formula, so none was compared.", "Its two gaps alone don't show whether spin–orbit coupling has inverted the bands.", "Without spin–orbit coupling, a narrow gap in r²SCAN+rVV10 of a compound of Sb, Te, Hg or Tl can be too wide as well as too narrow.", "With spin–orbit coupling a gap in r²SCAN+rVV10 is usually too narrow, unless the bands are inverted, so it needn't be nearer the real one than the gap without."], "caution": "Some of these results are doubtful; see the notes after them.", "values": {"formation_energy_eV_per_atom": -0.342, "energy_above_hull_meV_per_atom": 17, "cohesive_energy_eV_per_atom": 2.66, "band_gap_eV": 0.52, "gap_is_direct": true, "least_direct_gap_eV": 0.52, "density_g_per_cm3": 5.7, "volume_Å3_per_atom": 34.68, "magnetic_order": "none", "formation_energy_with_spin_orbit_eV_per_atom": -0.339, "band_gap_with_spin_orbit_eV": 0.29, "least_direct_gap_with_spin_orbit_eV": 0.29, "dimensions_of_bonding": 3, "is_polar": true, "nearest_neighbours_Å": {"Cd–Sb": 2.79, "In–Sb": 2.81, "Cd–Te": 2.85}, "neighbours": {"Cd": "1 Sb at 2.79 Å and 3 Te at 2.85 Å [CdSbTe₃ tetrahedron]", "In": "3 Sb at 2.81 Å and 1 Te at 2.85 Å [InSb₃Te tetrahedron]", "Sb": "1 Cd at 2.79 Å and 3 In at 2.81 Å", "Te": "3 Cd at 2.85 Å and 1 In at 2.85 Å [TeCd₃In tetrahedron]"}, "lowest_mixture_of_other_formulas": [{"formula": "CdTe", "space_group": "F-43m", "share_of_atoms": 0.5, "formation_energy_eV_per_atom": -0.517, "structure_is_from": "the Materials Project"}, {"formula": "InSb", "space_group": "F-43m", "share_of_atoms": 0.5, "formation_energy_eV_per_atom": -0.201, "structure_is_from": "the Materials Project"}], "energy_above_that_mixture_meV_per_atom": 17}, "structure": {"cell": {"a": 4.605, "c": 22.666}, "sites": [["Cd", "3a", 0, 0, 0], ["In", "3a", 0, 0, 0.4961], ["Sb", "3a", 0, 0, 0.123], ["Te", "3a", 0, 0, 0.6217]], "relaxed_in": "r²SCAN+rVV10", "before_relaxation": {"source": "a calculated one, made by putting other elements into a structure from the Materials Project or the Crystallography Open Database and relaxing it with the learned potential PET-OMat", "space_group": "R3m", "cell": {"a": 4.689, "c": 23.138}, "sites": [["Cd", "3a", 0, 0, 0], ["In", "3a", 0, 0, 0.4965], ["Sb", "3a", 0, 0, 0.123], ["Te", "3a", 0, 0, 0.6219]]}}, "notes_on_the_results": {"notes": ["With a gap as narrow as this crystal's, r²SCAN+rVV10 can put the wrong valley lowest, as it does in Ge.", "Through its 3 Te, Cd shares corners with 6 Cd (Cd–Te–Cd 108°). That count leaves out In and Sb.", "No moments survive from a start with parallel spins.", "The band gap is direct, at Γ."]}, "run_times": {"relaxation_and_ground_state": ["The learned potential PET-MAD, first guess at the structure, which DFT may not use (4 atoms): 8 s on 4 vCPUs (AMD EPYC).", "r²SCAN+rVV10 single point, 3 runs (4 atoms): from 6 s (108 k-points) to 9 s (256 k-points) on 4 vCPUs, summing to 23 s.", "r²SCAN+rVV10 relaxation (4 atoms, 196 k-points, 6 steps): 13 s on 4 vCPUs (AMD EPYC 9R45).", "r²SCAN+rVV10 single point with band energies, 2 runs (4 atoms, 196 k-points): 10 s (bands at 98 k-points) and 15 s (bands at 3 k-points) on 4 vCPUs.", "r²SCAN+rVV10+SOC single point with band energies, 2 runs (4 atoms, 108 k-points): 12 s (bands at 8 k-points) and 15 s (with a search for the band edges over many further k-points) on 4 vCPUs.", "Together these used 6.4 vCPU-minutes."]}}